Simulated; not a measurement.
{"material": "amorphous Y₀.₈Si₀.₂O₁.₁₆N₀.₂₉ on 4H-SiC", "family": "amorphous insulators on GaN and silicon carbide", "design": {"channel": "4H-SiC", "host": "Y", "guest": "Si", "share": 0.2, "nitrogen": 0.2}, "what": "one cell of amorphous Y₀.₈Si₀.₂O₁.₁₆N₀.₂₉", "formula": "Y34N12O49Si8", "method": "Quenched from the melt with the learned potential PET-MAD, which also gave the vibrations, and relaxed with its cell in r²SCAN (our DFT code). The gap with vibrations is from one snapshot, so its difference from the gap at rest is noisy. A gap is at Γ. It passes over one filled level for every 20 anions, and up to as many empty ones that are spread over fewer than ten atoms. The optical permittivity is from r²SCAN in VASP.", "check_against_measurements": {"summary": "Barriers for holes were compared with 18 photoemission values from three groups, mostly of simple oxides on GaN. A change of insulator within one group's values was 0.63 eV off, against 1.03 eV for predicting no change, but among the metal oxides alone it was hardly better than predicting no change. Barriers for electrons failed the same check (1.6 eV off, no better than no change), and oxynitrides, the interface's own dipole and the other properties are unchecked.", "properties": {"barrier for holes": {"bar": "missed, with an error in a change of 0.63 eV, where 0.5 was allowed and predicting no change gives 1.03", "least_change_taken_as_resolved": "0.65 eV"}}, "failed": {"barrier for electrons": "an error in a change of 1.63 eV, against a bar of 0.50 and 1.60 for predicting no change"}}, "known_limit": "Against 12 measured cases on GaN and SiC, ten of this method's conduction edges were within about 0.8 eV, as often high as low. MgO's was about 3 eV too low, and that of an oxide of Al and Ti 1.5 eV too high. So a change in the barrier for electrons between insulators was no better than predicting none.", "caveats": ["By our own rule, a cell is partly crystallised if its cations' strongest Bragg peak is over half a perfect crystal's. Glassy ones have 0.15 to 0.4 of it, and some lie between.", "The hybrid's gaps of these glasses can miss those of real films by about 2 eV either way. Silica's is 9.9 eV against a measured 8.9 (Afanas'ev and Stesmans, 2000), and MgO's barriers on GaN are 2.3 eV for holes and 0.1 for electrons, against a measured 1.2 and 2.8 (Supardan and colleagues, 2019)."], "quench_ps": 13.8, "partly_crystallised": false, "density_g_cm3": 4.504, "optical_permittivity_zz": 3.885, "gap_ev": {"r2scan": 2.934, "hse06": 3.734, "dielectric_dependent_pbe0": 4.514, "dielectric_dependent_pbe0_with_vibrations": 4.177}, "cations": {"Si": {"anions_around": 4.0, "median_bond_angstrom": 1.669}, "Y": {"anions_around": 6.059, "median_bond_angstrom": 2.315}}, "largest_force_left_ev_angstrom": 0.023, "structure_from_learned_potential": {"lattice_angstrom": [[11.611, 0.0, 0.0], [0.0, 11.611, 0.0], [0.0, 0.0, 11.611]], "sites_fractional": [["O", 0.72, 0.7131, 0.4928], ["O", 0.9418, 0.8129, 0.3943], ["Y", 0.3935, 0.5538, 0.1438], ["O", 0.2671, 0.0934, 0.7639], ["Y", 0.2723, 0.3248, 0.0939], ["Y", 0.1249, 0.5903, 0.2765], ["N", 0.1008, 0.8831, 0.5601], ["Y", 0.4191, 0.212, 0.8398], ["O", 0.3353, 0.8954, 0.6515], ["N", 0.22, 0.5271, 0.946], ["Y", 0.6858, 0.0133, 0.7673], ["O", 0.5711, 0.7376, 0.2512], ["Y", 0.0125, 0.3495, 0.3732], ["O", 0.5027, 0.065, 0.746], ["O", 0.6021, 0.5343, 0.1311], ["Si", 0.6365, 0.6684, 0.1507], ["Y", 0.1785, 0.7138, 0.0029], ["Y", 0.3368, 0.4383, 0.4119], ["N", 0.2555, 0.4478, 0.2343], ["Y", 0.8668, 0.2798, 0.914], ["O", 0.6664, 0.0118, 0.9737], ["Y", 0.2043, 0.0421, 0.5833], ["Y", 0.0919, 0.0724, 0.174], ["Si", 0.333, 0.0239, 0.096], ["O", 0.4054, 0.5809, 0.5689], ["O", 0.4667, 0.5365, 0.3199], ["O", 0.3684, 0.779, 0.9388], ["O", 0.4615, 0.3054, 0.3689], ["N", 0.9289, 0.6202, 0.6405], ["N", 0.6599, 0.9132, 0.611], ["Y", 0.2787, 0.7409, 0.5565], ["N", 0.1721, 0.7297, 0.3967], ["O", 0.773, 0.6749, 0.1714], ["Si", 0.0797, 0.842, 0.422], ["N", 0.9406, 0.5038, 0.2913], ["O", 0.0302, 0.1315, 0.9795], ["O", 0.1212, 0.9379, 0.32], ["O", 0.5516, 0.8055, 0.817], ["O", 0.8513, 0.1184, 0.8019], ["N", 0.9247, 0.3869, 0.5386], ["Y", 0.0809, 0.4857, 0.624], ["Y", 0.593, 0.4307, 0.9482], ["Y", 0.7071, 0.7423, 0.6915], ["Si", 0.6522, 0.143, 0.035], ["O", 0.8471, 0.834, 0.0229], ["O", 0.7786, 0.341, 0.7553], ["O", 0.2176, 0.9435, 0.0825], ["Y", 0.6, 0.9259, 0.1502], ["O", 0.1542, 0.4564, 0.4557], ["Y", 0.8842, 0.0103, 0.964], ["Y", 0.38, 0.9398, 0.8234], ["O", 0.5914, 0.0722, 0.424], ["O", 0.4232, 0.8109, 0.4398], ["O", 0.273, 0.6951, 0.1678], ["O", 0.0389, 0.7983, 0.8958], ["O", 0.0625, 0.1599, 0.6367], ["O", 0.4873, 0.3823, 0.7737], ["O", 0.7833, 0.4292, 0.9899], ["Y", 0.298, 0.8407, 0.2828], ["Si", 0.8961, 0.7717, 0.9088], ["O", 0.4392, 0.3834, 0.0549], ["O", 0.0302, 0.6809, 0.1301], ["O", 0.9858, 0.1997, 0.2605], ["Si", 0.5007, 0.7301, 0.923], ["O", 0.2351, 0.2922, 0.9097], ["O", 0.7178, 0.254, 0.3591], ["Y", 0.8904, 0.5442, 0.1047], ["O", 0.1876, 0.6518, 0.6957], ["Si", 0.1672, 0.4177, 0.8658], ["Y", 0.7728, 0.8979, 0.4566], ["O", 0.7947, 0.1702, 0.0507], ["Y", 0.4839, 0.9667, 0.5515], ["O", 0.5881, 0.7459, 0.0368], ["O", 0.9307, 0.9942, 0.1505], ["O", 0.817, 0.0921, 0.4663], ["Y", 0.4464, 0.129, 0.3058], ["Y", 0.8589, 0.5124, 0.7842], ["O", 0.8845, 0.6337, 0.9255], ["N", 0.4205, 0.9631, 0.1937], ["Y", 0.0258, 0.7723, 0.6984], ["O", 0.3868, 0.0668, 0.9736], ["Y", 0.8825, 0.2229, 0.6254], ["O", 0.2284, 0.4143, 0.7324], ["O", 0.6792, 0.556, 0.7383], ["O", 0.5993, 0.2312, 0.9384], ["O", 0.7479, 0.9274, 0.2711], ["O", 0.6757, 0.2172, 0.5875], ["Y", 0.6056, 0.3975, 0.3029], ["Y", 0.8444, 0.5606, 0.4676], ["Y", 0.8105, 0.1191, 0.2427], ["Y", 0.1108, 0.179, 0.8179], ["O", 0.6575, 0.4839, 0.463], ["Si", 0.6924, 0.1615, 0.4619], ["Y", 0.5441, 0.6618, 0.4354], ["O", 0.3428, 0.0653, 0.4558], ["N", 0.8383, 0.8418, 0.7939], ["O", 0.4871, 0.5924, 0.9069], ["Y", 0.9049, 0.8183, 0.2024], ["Y", 0.6328, 0.3999, 0.644], ["O", 0.284, 0.1458, 0.1637], ["Y", 0.3588, 0.5424, 0.7605], ["N", 0.0257, 0.3812, 0.8364], ["N", 0.6064, 0.1294, 0.1701]]}, "structure_after_r2scan": {"lattice_angstrom": [[11.403, 0.289, -0.061], [0.289, 11.998, -0.104], [-0.061, -0.104, 11.326]], "sites_fractional": [["O", 0.7121, 0.708, 0.4843], ["O", 0.9485, 0.8179, 0.386], ["Y", 0.3919, 0.558, 0.1426], ["O", 0.2721, 0.0922, 0.7671], ["Y", 0.2993, 0.3243, 0.1032], ["Y", 0.1145, 0.5946, 0.2747], ["N", 0.1013, 0.8779, 0.5624], ["Y", 0.43, 0.2041, 0.8275], ["O", 0.3304, 0.8949, 0.6598], ["N", 0.2404, 0.5152, 0.9478], ["Y", 0.7028, 0.0241, 0.7483], ["O", 0.5175, 0.7161, 0.2467], ["Y", 0.0141, 0.3565, 0.3667], ["O", 0.507, 0.0519, 0.7439], ["O", 0.6266, 0.5471, 0.1264], ["Si", 0.6197, 0.6803, 0.1548], ["Y", 0.1727, 0.6936, 0.9863], ["Y", 0.3308, 0.4397, 0.4136], ["N", 0.2487, 0.4541, 0.2293], ["Y", 0.8803, 0.2841, 0.9216], ["O", 0.6814, 0.0314, 0.9601], ["Y", 0.2008, 0.0342, 0.5828], ["Y", 0.1013, 0.0752, 0.1762], ["Si", 0.3439, 0.0334, 0.0914], ["O", 0.3993, 0.5735, 0.5666], ["O", 0.464, 0.5204, 0.3182], ["O", 0.3552, 0.7705, 0.9282], ["O", 0.4451, 0.2974, 0.3626], ["N", 0.9235, 0.6227, 0.6464], ["N", 0.6654, 0.9069, 0.6076], ["Y", 0.2777, 0.741, 0.5663], ["N", 0.1831, 0.7283, 0.393], ["O", 0.7509, 0.7108, 0.192], ["Si", 0.0888, 0.842, 0.4172], ["N", 0.9254, 0.5066, 0.2909], ["O", 0.0331, 0.1434, 0.989], ["O", 0.1349, 0.934, 0.3179], ["O", 0.5431, 0.7876, 0.809], ["O", 0.8733, 0.128, 0.8002], ["N", 0.9262, 0.387, 0.5389], ["Y", 0.0756, 0.4857, 0.6286], ["Y", 0.5969, 0.4288, 0.9501], ["Y", 0.7076, 0.7439, 0.6922], ["Si", 0.6578, 0.1539, 0.0329], ["O", 0.8244, 0.8536, 0.0229], ["O", 0.7839, 0.3443, 0.7574], ["O", 0.2278, 0.9722, 0.0461], ["Y", 0.6134, 0.9409, 0.1244], ["O", 0.146, 0.4659, 0.4541], ["Y", 0.893, 0.0191, 0.9604], ["Y", 0.3755, 0.9408, 0.8348], ["O", 0.5899, 0.0628, 0.4349], ["O", 0.4272, 0.8004, 0.4544], ["O", 0.2619, 0.6956, 0.1564], ["O", 0.0212, 0.7884, 0.9039], ["O", 0.0705, 0.1643, 0.6371], ["O", 0.4918, 0.3811, 0.7729], ["O", 0.7898, 0.4366, 0.9836], ["Y", 0.3239, 0.825, 0.2808], ["Si", 0.8738, 0.7835, 0.9088], ["O", 0.4732, 0.3862, 0.0939], ["O", 0.0123, 0.6727, 0.1221], ["O", 0.9892, 0.1967, 0.2741], ["Si", 0.4919, 0.7235, 0.9192], ["O", 0.2523, 0.2893, 0.913], ["O", 0.7059, 0.2426, 0.3766], ["Y", 0.8551, 0.5612, 0.1147], ["O", 0.188, 0.6549, 0.712], ["Si", 0.1802, 0.4114, 0.8678], ["Y", 0.7673, 0.8856, 0.4473], ["O", 0.7993, 0.1816, 0.0559], ["Y", 0.4821, 0.9554, 0.5596], ["O", 0.5755, 0.7542, 0.0362], ["O", 0.9411, 0.997, 0.1492], ["O", 0.8194, 0.078, 0.4706], ["Y", 0.4457, 0.1197, 0.3141], ["Y", 0.851, 0.5138, 0.7911], ["O", 0.8367, 0.6549, 0.9198], ["N", 0.4273, 0.9608, 0.1903], ["Y", 0.0185, 0.7716, 0.6986], ["O", 0.4149, 0.0752, 0.9761], ["Y", 0.8901, 0.2257, 0.6224], ["O", 0.2345, 0.4117, 0.7288], ["O", 0.6769, 0.5539, 0.7138], ["O", 0.6005, 0.2396, 0.9355], ["O", 0.7477, 0.9379, 0.2625], ["O", 0.678, 0.198, 0.6074], ["Y", 0.5912, 0.3768, 0.2887], ["Y", 0.8311, 0.5513, 0.4701], ["Y", 0.8146, 0.1181, 0.252], ["Y", 0.1173, 0.1815, 0.8244], ["O", 0.6528, 0.4726, 0.4564], ["Si", 0.6905, 0.1465, 0.4744], ["Y", 0.5386, 0.6414, 0.44], ["O", 0.3426, 0.059, 0.4608], ["N", 0.8341, 0.8591, 0.7889], ["O", 0.4883, 0.5885, 0.9152], ["Y", 0.9081, 0.8269, 0.1939], ["Y", 0.6355, 0.3941, 0.6389], ["O", 0.2919, 0.1497, 0.1678], ["Y", 0.3599, 0.5379, 0.7618], ["N", 0.0349, 0.3836, 0.8433], ["N", 0.6086, 0.1342, 0.1686]]}, "run_times": ["r²SCAN and HSE06 on the channel's crystal in our DFT code (8 atoms): 8 s on 16 vCPUs (Intel Xeon).", "melt, quench and vibrations of the glass with PET-MAD, 6 runs (103 atoms): 1,807 to 1,967 s each on 4 vCPUs (AMD EPYC).", "r²SCAN relaxation of the glass in our DFT code, 6 runs (103 atoms): 127 to 944 s each on 16 vCPUs (AMD EPYC).", "levels of the glass in our DFT code, once with HSE06 and twice with dielectric-dependent PBE0, 6 runs (103 atoms): 191 to 535 s each on 16 vCPUs (AMD EPYC, Intel Xeon).", "melt and quench of the insulator on the channel with PET-MAD, 10 runs (277 atoms): 583 to 3,719 s each on 16 vCPUs (AMD EPYC, Intel Xeon).", "r²SCAN relaxation of the stack in our DFT code, 10 runs (373 atoms): 190 to 739 s each on 16 vCPUs (AMD EPYC, Intel Xeon)."]}